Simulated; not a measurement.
{"formula": "Mg2Rh5P3", "space_group": "Cmc2_1", "property": "plasma frequency and Fermi velocity", "method": {"name": "r²SCAN", "program": "The DFT code and BoltzTraP2 26.3.1", "known_error": "In our tests on 28 metals, its plasma frequencies missed the measured ones by 13% in the median and were mostly too high, most of all in the magnets Fe and FeSn, at 1.7 and 2.6 times the measured."}, "notes": ["BoltzTraP2 interpolated the bands from 351 irreducible k-points. The sums over the Fermi surface are at 300 K, without spin–orbit coupling. The plasma frequency is Drude's, unscreened. All electrons are taken to have one mean free path λ, which isn't calculated. Correlations that make electrons heavier are left out."], "values": {"plasma_frequency_eV": 2.46, "rms_fermi_velocity_1e5_m_per_s": 3.36, "resistivity_times_mean_free_path_1e-16_ohm_m2": 28.3, "lowest_plasma_frequency_eV": 1.24, "highest_plasma_frequency_eV": 3.26, "resistivity_times_mean_free_path_along_best_axis_1e-16_ohm_m2": 16.1, "resistivity_times_mean_free_path_along_worst_axis_1e-16_ohm_m2": 90.0}, "structure": {"cell": {"a": 3.907, "b": 23.631, "c": 6.115}, "sites": [["Mg", "4a", 0, 0.0193, 0], ["Mg", "4a", 0, 0.3289, 0.0359], ["Rh", "4a", 0, 0.0934, 0.3707], ["Rh", "4a", 0, 0.1979, 0.8503], ["Rh", "4a", 0, 0.2216, 0.2958], ["Rh", "4a", 0, 0.3774, 0.5379], ["Rh", "4a", 0, 0.4463, 0.1636], ["P", "4a", 0, 0.1061, 0.7579], ["P", "4a", 0, 0.2806, 0.5934], ["P", "4a", 0, 0.4558, 0.7836]], "relaxed_in": "r²SCAN", "starting_structure": "a calculated one from the Alexandria database"}, "ground_state": {"method": "r²SCAN", "program": "dft", "energy_above_hull_meV_per_atom": 78, "magnetic_order": "none"}, "notes_on_the_results": {"notes": ["The plasma frequency is 3.26 eV along a, 2.46 along c and 1.24 along b, with a root mean square of 2.46. On their own k-mesh, these sums have 0.29 states per eV and atom at the Fermi level.", "The resistivity times λ is 16.1 × 10⁻¹⁶ Ω m² along a, 30.7 along c and 90.0 along b, with a harmonic mean of 28.3."]}, "run_times": {"this_property": ["r²SCAN single point with band energies, 5 runs (20 atoms, 160 k-points): from 35 s (bands at 68 k-points) to 97 s (bands at 320 k-points) on 16 vCPUs (Intel Xeon), summing to 5.8 min.", "BoltzTraP2, band interpolation and Boltzmann transport, 3 runs (20 atoms, 8 bands): from 2 s (68 irreducible k-points) to 3 s (351 irreducible k-points) on 4 vCPUs (AMD EPYC), summing to 7 s.", "Together these used 94 vCPU-minutes."]}}